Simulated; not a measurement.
{"formula": "Tl2InTiBr6", "space_group": "P-1", "property": "magnetic ordering temperature, exchange couplings and magnons", "method": {"name": "r²SCAN+U+rVV10 (U = 1.4 eV on Ti) fit to collinear orders' energies, with a classical Monte Carlo", "program": "The DFT code and UppASD 6.0.2", "known_error": "On oxides and fluorides with a U it was mostly too low, and came within a quarter of the measured ordering temperature for 7 of 9 in our first test but only 1 of 11 in a second, where it gave 0.1 to 2 times the measured one, and it was far too high for a ferromagnetic iodide."}, "notes": ["These values belong to the calculated collinear order, which may well not be the real one, and another order would have others.", "The couplings are from the energies of collinear orders, with the relaxed crystal held. 18 runs were made, in cells of up to 40 atoms. The k-meshes have 12 to 18 points.", "The Curie–Weiss temperature is much rougher than an ordering temperature, and can have the wrong sign where couplings compete.", "With the same couplings, quantum spins S would have mean-field and Curie–Weiss temperatures (S + 1)/S times as large as these classical ones.", "With a U the couplings and magnons may still be too strong. Classical spins order too low, which can hide that in the temperature.", "The values leave out spin–orbit coupling.", "The remaining notes are on the crystal's structure and ground state.", "In our tests on five chlorides and bromides, the gap in r²SCAN with a U was up to 1.5 eV too narrow.", "r²SCAN+U+rVV10 can choose the wrong magnetic order, or give one to a crystal that really has none.", "A U can give moments to a compound with one d electron that really has none, as it does the metal SrVO₃, and VO₂, whose ions really pair.", "With a U, an order of the d orbitals can distort a crystal far more than it really does."], "caution": "Some of these results are doubtful; see the notes after them.", "structure": {"cell": {"a": 7.273, "b": 7.328, "c": 7.385, "alpha": 68.14, "beta": 68.19, "gamma": 68.27}, "sites": [["Tl", "2i", 0.2564, 0.2467, 0.2578], ["In", "1a", 0, 0, 0], ["Ti", "1h", 0.5, 0.5, 0.5], ["Br", "2i", 0.1743, 0.371, 0.6849], ["Br", "2i", 0.3081, 0.8243, 0.6328], ["Br", "2i", 0.3727, 0.6925, 0.1768]], "relaxed_in": "r²SCAN+U+rVV10 (U = 1.4 eV on Ti)", "starting_structure": "a calculated one from the Alexandria database"}, "values": {"curie_temperature_K": null}, "ground_state": {"method": "r²SCAN+U+rVV10", "program": "dft", "energy_above_hull_meV_per_atom": 33, "magnetic_order": "ferromagnetic", "kind_of_order_is_decided_in_this_method": false}, "notes_on_the_results": {"notes": ["The fit is too poor for any of the figures below to be given as a value. Such a misfit comes from couplings of more than two spins, from orbitals that are filled differently in different orders, or from longer couplings than could be fitted.", "They are fitted to E = −Σ J e·e over pairs of unit vectors, so a positive J favours parallel spins. There are 6 couplings, out to 8.2 Å, which take in those of longer bonds. Of the couplings, 4 are too small to tell from none, and taken as none. The fit misses the energies by 0.08 meV per spin, where those energies span 0.41 meV per spin. The spins are Ti 1.0 μB, by the orders' net moments.", "The chief couplings in meV, each with the first atom's number of such neighbours: Ti–Ti +0.10 (2 at 7.39 Å), −0.07 (2 at 8.24 Å).", "All of one atom's couplings add up to: Ti +0.05 meV.", "Cooled in UppASD, the model ends in a spiral or canted state, 0.14 meV per spin below this order. That gain is 85.4% of the cooled state's energy. In that state the Ti–Ti pairs at 8.24 Å that are parallel in this order have a mean cosine of −1.00. The gain is under twice what the fit misses its own energies by, so it doesn't show which state is really lower.", "In a classical Monte Carlo (UppASD) the cooled state orders at 0.56 K, against 1.3 K in mean field. That state isn't the collinear order that was calculated. In one direction its order has next to no stiffness, since its layers or chains are hardly coupled or since couplings cancel, and a lone layer or chain of such spins never quite orders. So the Monte Carlo's figure is only an estimate: the temperature at which the order spreads across the finite sample that was simulated, or across one of its layers. Whether and where the real crystal orders would depend on its anisotropy and on quantum fluctuations, which are left out. The Curie–Weiss temperature is +0.19 K for these classical spins.", "The remaining notes are on the crystal's structure and ground state.", "The crystal's relaxation began in space group R3 with 10 atoms in the primitive cell, and didn't keep that symmetry.", "The magnetic order is undecided, since the lowest states are too close to rank with confidence. The spins lie 7.3 Å or more apart and hardly couple, so they would be paramagnetic at all but the lowest temperatures.", "The gap depends on the order: in r²SCAN+U+rVV10 and on the same k-points, another state, with opposed spins and no net moment, has a gap that is 0.18 eV wider."]}, "run_times": {"this_property": ["r²SCAN+U+rVV10 single point, 18 runs (spin-polarised): from 9 s (20 atoms, 18 k-points) to 1.9 min (40 atoms, 12 k-points) on 16 vCPUs, summing to 11 min.", "UppASD, classical Heisenberg Monte Carlo temperature scan with the model's ground state (1 spin and 2 couplings per cell, supercells of some thousands of spins): 57 s on 16 vCPUs (AMD EPYC).", "Together these used 3.1 vCPU-hours."]}}